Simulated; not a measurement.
{"material": "Cu₉In₄ with Pt on 18 of 36 Cu sites and Sn on 5 of 16 In sites", "family": "alloyed compounds of solder joints and wire bonds", "design": {"compound": "Cu9In4", "pad_additive": "Pt", "pad_percent": 50, "solder_additive": "Sn", "solder_percent": 30}, "formula": "Cu18Pt18In11Sn5", "started_from": "a structure of the plain compound from a list of calculated crystals, which a learned potential may have relaxed", "space_group_of_that_start": "P-43m", "method": "r²SCAN, at 0 K, with the cell and atoms relaxed and without spin–orbit coupling", "check_against_measurements": {"summary": "For plain compounds the change of volume passed its check against diffraction, where differences between two missed by 1.6 percentage points (root mean square, 106 crystals), or 2.1 for those of Fe and Co (19). So did an additive's effect on it in alloys without Fe or Co, missing by 0.8 in 10 series. The heat was compared with calorimetry on 52 crystals, and on 11 additions, whose effects it missed by 3.7 kJ for each mole of atoms, against a bar of 2.5, and the energy above rivals is unchecked.", "properties": {"change of volume": {"bar": "missed, with an error in an additive's effect of 1.01 percentage points in alloys with Fe or Co, the only ones that missed, against a bar of 1 and 1.7 for predicting no change", "least_change_taken_as_resolved": "2.2 percentage points"}, "heat of reaction": {"bar": "missed, with an error in a change of 11 kJ for each mole of atoms, against a bar of 8 and 27 for predicting no change", "least_change_taken_as_resolved": "11.1 kJ/mol of atoms"}}}, "warnings": "The compound is in the lowest of the ordered structures that were tried, which isn't always the one that is known, and it may form only when hot or under pressure. Most measured compounds of Cu, Ni, Fe and Co give out more heat than is calculated, so a positive heat needn't mean that one doesn't form. The rivals are the elements and a list of binary compounds, calculated in the same way, with no solid solutions or ternary compounds. Phonons aren't tested.", "volume_change_on_forming_from_the_solid_elements_percent": -9.57, "heat_of_formation_kJ_per_mole_of_atoms": -31.53, "energy_above_its_rivals_kJ_per_mole_of_atoms": 8.08, "rivals_lowest_mixture_by_shares_of_the_atoms": {"Cu3Pt": 0.462, "Pt3In2": 0.072, "PtIn2": 0.274, "PtSn": 0.192}, "largest_move_of_an_atom_on_relaxing_angstrom": 0.41, "largest_strain_of_the_cells_shape_percent": 0.9, "passes_the_test_of_stability": false, "test_of_stability": "On relaxing, no atom moves by over 0.6 Å and the cell's shape strains by at most 12%. The crystal also lies at most 5 kJ for each mole of atoms above its rivals, or, if the compound without additives already lies above its own rivals, at most 5 kJ more than that.", "volume_cubic_angstrom_per_atom": 15.79, "density_g_per_cm3": 13.17, "structure_before_relaxing": {"cell_angstrom": [[9.3588, 0.0, 0.0], [0.0, 9.3588, 0.0], [0.0, 0.0, 9.3588]], "symbols": ["In", "In", "In", "In", "In", "Sn", "In", "In", "In", "Sn", "In", "Sn", "In", "In", "Sn", "Sn", "Pt", "Cu", "Pt", "Cu", "Pt", "Cu", "Cu", "Pt", "Pt", "Cu", "Pt", "Cu", "Cu", "Pt", "Pt", "Pt", "Cu", "Pt", "Pt", "Pt", "Cu", "Cu", "Cu", "Pt", "Cu", "Cu", "Pt", "Cu", "Cu", "Pt", "Cu", "Cu", "Pt", "Pt", "Cu", "Pt"], "fractional_positions": [[0.19174, 0.53578, 0.19174], [0.80826, 0.53578, 0.80826], [0.19174, 0.80826, 0.46422], [0.87307, 0.12693, 0.87307], [0.80826, 0.19174, 0.46422], [0.19174, 0.19174, 0.53578], [0.80826, 0.80826, 0.53578], [0.46422, 0.80826, 0.19174], [0.53578, 0.19174, 0.19174], [0.46422, 0.19174, 0.80826], [0.12693, 0.12693, 0.12693], [0.80826, 0.46422, 0.19174], [0.53578, 0.80826, 0.80826], [0.12693, 0.87307, 0.87307], [0.19174, 0.46422, 0.80826], [0.87307, 0.87307, 0.12693], [0.67926, 0.96823, 0.32074], [0.32074, 0.67926, 0.96823], [0.35858, 0.0, 0.0], [0.5, 0.5, 0.85707], [0.33034, 0.33034, 0.33034], [0.03177, 0.32074, 0.32074], [0.40203, 0.40203, 0.59797], [0.03177, 0.67926, 0.67926], [0.83109, 0.1689, 0.1689], [0.40203, 0.59797, 0.40203], [0.5, 0.85707, 0.5], [0.5, 0.14293, 0.5], [0.67926, 0.03177, 0.67926], [0.66966, 0.33034, 0.66966], [0.67926, 0.67926, 0.03177], [0.1689, 0.16891, 0.8311], [0.67926, 0.32074, 0.96823], [0.85707, 0.5, 0.5], [0.5, 0.5, 0.14293], [0.32074, 0.03177, 0.32074], [0.59797, 0.59797, 0.59797], [0.0, 0.0, 0.35858], [0.64142, 0.0, 0.0], [0.96823, 0.67926, 0.32074], [0.0, 0.64142, 0.0], [0.66966, 0.66966, 0.33034], [0.16891, 0.8311, 0.1689], [0.59797, 0.40203, 0.40203], [0.32074, 0.96823, 0.67926], [0.0, 0.0, 0.64142], [0.32074, 0.32074, 0.03177], [0.14293, 0.5, 0.5], [-0.0, 0.35858, 0.0], [0.33034, 0.66966, 0.66966], [0.96823, 0.32074, 0.67926], [0.8311, 0.83109, 0.8311]]}, "structure_after_relaxing": {"cell_angstrom": [[9.3637, 0.0559, -0.0224], [0.056, 9.389, -0.0276], [-0.0221, -0.0272, 9.3397]], "symbols": ["In", "In", "In", "In", "In", "Sn", "In", "In", "In", "Sn", "In", "Sn", "In", "In", "Sn", "Sn", "Pt", "Cu", "Pt", "Cu", "Pt", "Cu", "Cu", "Pt", "Pt", "Cu", "Pt", "Cu", "Cu", "Pt", "Pt", "Pt", "Cu", "Pt", "Pt", "Pt", "Cu", "Cu", "Cu", "Pt", "Cu", "Cu", "Pt", "Cu", "Cu", "Pt", "Cu", "Cu", "Pt", "Pt", "Cu", "Pt"], "fractional_positions": [[0.20154, 0.54014, 0.17295], [0.79569, 0.53405, 0.82617], [0.16738, 0.79258, 0.46782], [0.86942, 0.15273, 0.85567], [0.82396, 0.19708, 0.46378], [0.16969, 0.20586, 0.53296], [0.81723, 0.78535, 0.53914], [0.46194, 0.81552, 0.21341], [0.52846, 0.16664, 0.20602], [0.46499, 0.16885, 0.79325], [0.1448, 0.14197, 0.12913], [0.78616, 0.45934, 0.18618], [0.54031, 0.82448, 0.80544], [0.14335, 0.87014, 0.85131], [0.20747, 0.46899, 0.83245], [0.86936, 0.8757, 0.13013], [0.69746, 0.96968, 0.33878], [0.35322, 0.69061, 0.97721], [0.37179, -0.00653, -0.00098], [0.50123, 0.49816, 0.85888], [0.31956, 0.32932, 0.32966], [0.02502, 0.34595, 0.30848], [0.39598, 0.39667, 0.60405], [0.02381, 0.64799, 0.69736], [0.83743, 0.16886, 0.15834], [0.39826, 0.59195, 0.41262], [0.51325, 0.83535, 0.51265], [0.50462, 0.14187, 0.50253], [0.69124, 0.02342, 0.65299], [0.6708, 0.31965, 0.68189], [0.66998, 0.69342, 0.03213], [0.17688, 0.18191, 0.82144], [0.64134, 0.30389, 0.97982], [0.83629, 0.48693, 0.48876], [0.49594, 0.50135, 0.15795], [0.30101, 0.02031, 0.35428], [0.59225, 0.58299, 0.60431], [0.00801, 0.00798, 0.34468], [0.65267, 0.01749, -0.01003], [0.96827, 0.66124, 0.29873], [-5e-05, 0.6557, -0.00752], [0.66352, 0.66383, 0.33586], [0.16067, 0.83725, 0.1478], [0.5847, 0.39144, 0.40983], [0.31204, 0.97621, 0.64325], [-0.00659, 0.00087, 0.62726], [0.3562, 0.30691, 0.02196], [0.14362, 0.49943, 0.49331], [-0.00065, 0.37467, 0.00838], [0.33068, 0.6707, 0.67968], [0.98046, 0.35842, 0.68772], [0.83729, 0.85467, 0.84011]]}, "additives_sites": "One ordered arrangement, the lowest that the learned potential PET-MAD found on relaxing candidates. It also gave the starting volume.", "run_times": ["search of arrangements with the learned potential PET-MAD (52 atoms): 914 s on 16 vCPUs (Intel Xeon).", "r²SCAN relaxation of the cell (52 atoms): 3,486 s on 16 vCPUs (AMD EPYC).", "r²SCAN relaxation of the cell (52 atoms): 5,354 s on 60 vCPUs (Intel Xeon).", "r²SCAN bands in the DFT code (52 atoms): 796 s on 60 vCPUs (Intel Xeon)."]}